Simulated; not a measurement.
{"formula": "PtSnTe", "space_group": "Pca2_1", "property": "point defect", "of": {"defect": "Te vacancy"}, "method": {"name": "HSE06 supercell at one k-point, with the atoms held where r²SCAN left them after a search in PBEsol, and corrected for its size", "program": "VASP 6.6.1, with our DFT code for the band gap and the permittivities, and pydefect 0.10.1 for the correction", "known_error": "Seven anion vacancies' levels were 0.5 eV from measured ones on average; those tests had no host whose gap r²SCAN closes."}, "notes": ["This method can miss carriers that trap themselves on low-spin Co in its oxides, so it may miss one on Pt here, and a shallow level may in truth be deep.", "A shallow level's depth isn't the hybrid's own, since the model takes its mass and permittivity from the study in r²SCAN."], "caution": "Some of these results are doubtful; see the notes after them.", "values": {"host_band_gap_eV": 0.17, "stable_charges": [2, 1, 0], "transition_levels": [{"charges": "+2/+1", "above_valence_band_eV": 0.14, "below_conduction_band_eV": 0.03, "kind": "shallow donor"}, {"charges": "+1/0", "above_valence_band_eV": 0.17, "below_conduction_band_eV": 0.0, "kind": "shallow donor"}]}, "structure": {"cell": {"a": 6.542, "b": 6.567, "c": 6.528}, "sites": [["Pt", "4a", 0.0043, 0.2452, 0], ["Sn", "4a", 0.1286, 0.1189, 0.37], ["Te", "4a", 0.1247, 0.6287, 0.1229]], "relaxed_in": "r²SCAN", "starting_structure": "a calculated one from the Materials Cloud three-dimensional crystals database, as copied in the data set Massive Atomic Diversity"}, "ground_state": {"method": "r²SCAN", "program": "our DFT code", "energy_above_hull_meV_per_atom": 0, "magnetic_order": "none"}, "notes_on_the_results": {"notes": ["Charges from +2 to −2 were calculated, in a supercell of 48 atoms whose images lie 11.3 Å apart. There, at one mean-value k-point, away from Γ, VASP relaxed eleven defect structures with PBEsol, and then, with r²SCAN, the best at each charge that the defect held. A relaxation stops, often at its first step in the second functional, once it is predicted to gain under 4 meV more in the first or 8 meV in the second, and that gain is counted. One that runs out of steps may have up to 50 meV left. The size correction (after Kumagai and Oba) uses a static permittivity of 29 to 30 by axis, from our DFT code's perturbation theory with r²SCAN. That functional gives this crystal a direct gap of only 0.25 eV, so the permittivity is a rough one, from a coarse k-mesh that avoids the points of high symmetry.", "VASP then ran HSE06 on two of the defect's structures and on the perfect cell, with the atoms held. Those are the states that were stable in r²SCAN or might become so, and the hybrid hasn't tested any other charge. The valence-band top is the perfect cell's highest level, moved by r²SCAN's step from its k-point to the true top, and the gap of 0.2 eV is HSE06's by our DFT code. Spin–orbit coupling is left out, and may narrow that gap by up to a few tenths of an eV.", "As the Fermi level rises through the gap, the defect's charge goes from +2 to +1, then 0. (+2/+1) is shallow: no deeper state of its electron was found, and a hydrogen-like model with a calculated band mass of 0.41 free-electron masses binds it by roughly 0.027 eV. (+1/0) is shallow: no deeper state of its electron was found, and a hydrogen-like model with a calculated band mass of 0.41 free-electron masses binds it by under 0.01 eV. No negative state was found to be stable in the gap.", "Counting from the valence-band top, the study from r²SCAN's energies, in the same gap, has (+2/+1) shallow, about 0.027 eV from the conduction-band bottom by a hydrogen-like model; (+1/0) shallow, under 0.01 eV from the conduction-band bottom by a hydrogen-like model.", "At a charge of +2, its 3 nearest Pt (at first 2.73 to 2.76 Å away) move about 0.15 Å outwards, and its nearest Sn (at first 2.87 Å away) moves about 0.15 Å outwards.", "With so narrow a gap in r²SCAN the bands are far from parabolic, so the band mass is rough, and so is a shallow level's depth.", "Another form of this crystal is 4 meV per atom lower, so this one may be unstable to a distortion that this supercell can't hold.", "The remaining notes are on the crystal's structure and ground state.", "Without spin–orbit coupling, a narrow gap in r²SCAN of a compound of Sb, Te, Hg or Tl can be too wide as well as too narrow."]}, "run_times": {"this_property": ["Our DFT code, r²SCAN single point (12 atoms, 36 k-points): 12 s on 4 vCPUs (AMD EPYC).", "Our DFT code, HSE06 single point with band energies, 3 runs (12 atoms, 54 k-points): from 5.0 min (bands at 6 k-points) to 7.9 min (bands at 9 k-points) on 16 vCPUs (Intel Xeon), summing to 20 min.", "Our DFT code, HSE06 single point (12 atoms, 54 k-points): 2.0 min on 16 vCPUs (Intel Xeon).", "Our DFT code, r²SCAN single point with band energies (12 atoms, 5×5×5 k-mesh, bands at 4 k-points): 37 s on 4 vCPUs (Intel Xeon).", "Our DFT code, r²SCAN DFPT permittivity and Born charges with their ground state (12 atoms, 36 k-points): 6.2 min on 16 vCPUs (Intel Xeon).", "Our DFT code, r²SCAN DFPT Γ-point phonons with their ground state (12 atoms, 36 k-points): 28 min on 16 vCPUs (Intel Xeon).", "pydefect, finite-size charge corrections, 11 runs: 2 to 3 s each on 4 vCPUs, summing to 26 s.", "Its runs, timed or not, include those on the perfect crystal, and the semilocal search for the defect's structures."]}}